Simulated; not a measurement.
{"material": "amorphous Hf₆₀Al₁₆Zr₁₆Si₈ oxide", "nominal_atomic_percent": {"Al": 5.48, "Hf": 20.55, "O": 65.75, "Si": 2.74, "Zr": 5.48}, "how_its_cells_were_made": "The learned potential PET-MAD-S 1.6 cooled 6 melts of about 101 atoms (starting temperature 4200 to 4500 K) at 93 to 99 K/ps, with its pressure corrected to DFT's, to 45% of their starting temperature, and then to 300 K in a few ps. VASP, in r²SCAN+rVV10 without spin, then relaxed each glass's atoms and volume at 0 K. Springs kept the hot anions from pairing. So fast a quench leaves more disorder than a real glass has, and the composition may really crystallise or unmix.", "cells": 6, "density": {"method": "The volume that VASP's r²SCAN+rVV10 gave after the learned potential's quench.", "known_error": "It was 4% from the measured density (root mean square) in 45 oxide glasses and dense films.", "g_per_cm3": 7.52}, "thermal_conductivity": {"method": "Calculated by the harmonic theory of Allen and Feldman, in r²SCAN+rVV10 without spin, by our plane-wave PAW DFT code. That relaxed each cell's atoms again at its volume, to 0.003 eV/Å, and found its force constants by perturbation theory, at 500 eV and Γ. They were interpolated to 4×4×4 wavevectors, with the long-ranged forces of the Born charges. A mode's diffusivity sums its couplings to the others by the heat flux, and we gave that sum's delta function a Gaussian's standard deviation of 1.2 to 1.3 meV, which is four spacings of the lower half of the modes. The modes have Bose–Einstein statistics, and the structure is frozen at every temperature. Anharmonicity, the long free paths of sound waves, any electrons' heat and a film's interfaces are left out.", "known_error": "It usually reads low, and it failed its check on films. For about 55 bulk oxide glasses at room temperature, it gave a median 0.8 of the measured value, and 0.65 to 1.1 for eight in ten. About a quarter of those were measured as diffusivities, which we multiplied by our own heat capacities. For 19 oxide and nitride films the median was 0.8 too, but that range was 0.5 to 1.6, and it predicted the changes between one laboratory's films no better than assuming none. In–Zn and In–Ga–Zn oxides read 0.45 to 0.75, and no oxide of Hf or Zr could be checked. Other temperatures are nearly unchecked, and the cold values can be much lower still, as Si₃N₄'s was at 100 K.", "numerical_tests": "In tests on three to fourteen oxide cells each, other k-points, a higher cutoff or HSE06 moved the value at 300 K by under 2%. Twice the atoms moved Al₂O₃'s by 2%, and SiO₂'s by −1 ± 8%. VASP's force constants, with our own sum, agreed within 3% in two cells.", "cautions": ["Some of these results are doubtful; see the notes after them."], "at_300_k_w_per_m_k": 0.842, "its_standard_error_over_the_cells": 0.01, "by_cell_at_300_k_w_per_m_k": {"1": 0.816, "2": 0.876, "3": 0.863, "4": 0.824, "5": 0.802, "6": 0.87}, "thermal_diffusivity_at_300_k_mm2_per_s": 0.336, "by_temperature_w_per_m_k": {"100 K": 0.387, "150 K": 0.55, "200 K": 0.678, "250 K": 0.773, "300 K": 0.842, "400 K": 0.93, "500 K": 0.979, "600 K": 1.01}, "notes_on_the_results": {"cautions": ["In cell 6, some interpolated modes away from Γ are imaginary, and are left out."]}}, "minimum_thermal_conductivity": {"method": "Cahill and Pohl's formula, for comparison, with the speeds of sound from Voigt's averages of VASP's r²SCAN+rVV10 elastic constants. For those a learned potential proposed how the ions follow a strain.", "known_error": "For about 75 oxides and nitrides, the value at 300 K was a median 1.0 times the measured one, and 0.7 to 1.6 for eight in ten. Such cells' Young's moduli average about a fifth under the measured ones, so the speeds are probably a tenth low.", "longitudinal_and_transverse_speeds_km_per_s": [5.18, 2.74], "at_300_k_w_per_m_k": 1.0, "at_high_temperature_w_per_m_k": 1.1}, "thermodynamics": {"method": "Our harmonic sums over the same r²SCAN+rVV10 modes of our DFT code, at constant volume.", "known_error": "They weren't checked against measurements. They leave out anharmonicity, expansion, the glass transition and the configurational entropy.", "heat_capacity_j_per_g_k": {"100 K": 0.13, "150 K": 0.2, "200 K": 0.257, "250 K": 0.301, "300 K": 0.333, "400 K": 0.376, "500 K": 0.401, "600 K": 0.417}, "vibrational_entropy_at_300_k_j_per_k_and_mole_of_atoms": 18.4, "zero_point_energy_mev_per_atom": 74.0}, "vibrations": {"method": "Our sums over the same harmonic r²SCAN+rVV10 modes and Allen–Feldman diffusivities of our DFT code, with the cells pooled. A participation ratio is 1 where all atoms share a mode's energy equally.", "known_error": "They weren't checked against measurements. In four cells of various glasses, VASP's wavenumbers agreed within about 5 cm⁻¹ (root mean square). So small a cell describes the lowest band poorly, and overstates a localised mode's participation ratio.", "columns": ["per cent of the modes", "their mean diffusivity in mm²/s", "per cent of the conductivity at 300 K", "their mean participation ratio at Γ", "per cent of the infrared intensity at Γ, by the Born charges of every cell"], "by_wavenumber_per_cm": {"0 to 100": [7.9, 0.576, 18.5, 0.19, 0.8], "100 to 200": [16.8, 0.358, 23.6, 0.28, 4.1], "200 to 300": [15.4, 0.29, 16.3, 0.38, 15.6], "300 to 400": [13.7, 0.298, 13.3, 0.37, 21.0], "400 to 500": [14.1, 0.309, 12.3, 0.35, 20.2], "500 to 600": [11.7, 0.293, 8.2, 0.32, 16.5], "600 to 700": [7.8, 0.311, 4.7, 0.28, 8.2], "700 to 800": [6.7, 0.243, 2.5, 0.2, 5.3], "800 to 900": [3.3, 0.128, 0.5, 0.08, 3.6], "900 to 1000": [1.8, 0.054, 0.1, 0.04, 2.8], "1000 to 1100": [0.6, 0.057, 0.0, 0.03, 1.6], "1100 to 1200": [0.1, 0.028, 0.0, 0.02, 0.3]}}, "dielectric_response": {"method": "Perturbation theory in r²SCAN+rVV10 by our DFT code, on a shifted 2×2×2 mesh, with the ions' part from the harmonic modes at Γ. One soft mode can dominate that part in a cell, so these are medians over every cell.", "known_error": "These weren't themselves checked against measurements. In 356 oxide cells both constants were a median 2% above those of a method in VASP, whose static constant erred by about 25% against measured oxides. That one was 1.6 to 1.8 times too high for five of nine films with much La or Zr, and only 0.4 to 0.6 of the four highest measured constants, those of Nb₂O₅, SrTa₂O₆, LaLuO₃ and a bismuth borate.", "electronic_dielectric_constant": 4.08, "static_dielectric_constant": 17.8, "mean_born_charges_e": {"Al": 3.03, "Hf": 4.93, "O": -2.36, "Si": 3.51, "Zr": 4.98}}, "run_times": ["r²SCAN+rVV10 relaxation, perturbation theory with a field and Allen–Feldman sums in our DFT code, 6 runs (97 to 102 atoms): 598 to 835 s each on 16 vCPUs (AMD EPYC)."]}